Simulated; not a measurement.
{"formula": "C12H42Cl14N6Pb", "space_group": "P-1", "property": "relaxed structure and formation energy", "method": {"name": "r²SCAN+rVV10", "program": "dft", "known_error": "On molecular and organic crystals with hydrogen in our tests, none with a Hubbard U, it put 14 formation energies 0.1 eV per atom below their measured enthalpies, and made volumes 5% too small, on average. Its competing phases and elements may have used any of our builds. Put on one zero, their energies agreed within 0.13 meV per atom in nine of ten, but about one magnetic run in fifty ended in another state."}, "notes": ["The values with spin–orbit coupling rest on a further run, with no atom moved. All the others leave it out.", "The hull is built from a list of measured and predicted phases of these elements, in the same method. Most of those were relaxed by a learned potential and then loosely by DFT, which in a few left the potential's cell as it was.", "Without spin–orbit coupling, which lowers free atoms of Tl, Pb, Bi and Po, the cohesive energy is too high.", "The formation energy leaves out zero-point energy, which matters with so much hydrogen, and in our tests those of compounds rich in N–H bonds lay 0.06 to 0.19 eV per atom below their measured enthalpies.", "The cohesive energy is relative to free atoms, and not to free molecules.", "An organic compound can lie far above the hull and still keep, since its bonds change only over high barriers.", "The groups are judged by their atoms' distances, and leave out bonds to metals.", "A label such as N1 counts that element's sites, in the structure's order.", "The formation energy is relative to N₂ molecules, H₂ molecules, fcc Pb, graphite and Cl₂ molecules.", "Our list of phases has no other structure of this formula, so none was compared.", "Without spin–orbit coupling, the gap in r²SCAN+rVV10 of a halide of Tl or Pb is typically about 10% too narrow.", "With spin–orbit coupling a gap in r²SCAN+rVV10 is usually too narrow, so it needn't be nearer the real one than the gap without."], "structure": {"cell": {"a": 7.941, "b": 10.044, "c": 11.015, "alpha": 83.6, "beta": 80.97, "gamma": 74.52}, "sites": [["N", "2i", 0.0867, 0.762, 0.2917], ["N", "2i", 0.1732, 0.5975, 0.9028], ["N", "2i", 0.3313, 0.1471, 0.1725], ["H", "2i", -0.0065, 0.7318, 0.2533], ["H", "2i", 0.0147, 0.6465, 0.594], ["H", "2i", 0.0389, 0.8668, 0.3035], ["H", "2i", 0.0508, 0.1796, 0.4693], ["H", "2i", 0.0772, 0.557, 0.8769], ["H", "2i", 0.1377, 0.6137, 0.9951], ["H", "2i", 0.165, 0.5695, 0.3875], ["H", "2i", 0.1637, 0.6921, 0.8536], ["H", "2i", 0.1934, 0.7543, 0.2231], ["H", "2i", 0.2475, 0.7018, 0.4322], ["H", "2i", 0.2269, 0.1057, 0.2095], ["H", "2i", 0.2775, 0.2539, 0.1591], ["H", "2i", 0.2966, 0.4036, 0.7358], ["H", "2i", 0.3631, 0.0458, 0.6487], ["H", "2i", 0.3565, 0.4146, 0.9492], ["H", "2i", 0.38, 0.1099, 0.0877], ["H", "2i", 0.4229, 0.1907, 0.3281], ["H", "2i", 0.4141, 0.8536, 0.8004], ["H", "2i", 0.4467, 0.5589, 0.8996], ["H", "2i", 0.4538, 0.1007, 0.7668], ["H", "2i", 0.4759, 0.6191, 0.2543], ["Pb", "1a", 0, 0, 0], ["C", "2i", 0.0165, 0.2882, 0.4894], ["C", "2i", 0.1321, 0.6779, 0.4072], ["C", "2i", 0.3529, 0.5036, 0.8825], ["C", "2i", 0.3946, 0.4533, 0.7554], ["C", "2i", 0.4705, 0.1206, 0.2544], ["C", "2i", 0.4783, 0.0278, 0.696], ["Cl", "2i", 0.0602, 0.909, 0.7501], ["Cl", "2i", 0.1587, 0.2227, 0.9167], ["Cl", "2i", 0.1625, 0.4623, 0.1832], ["Cl", "2i", 0.2135, 0.3208, 0.5285], ["Cl", "2i", 0.3411, 0.8279, 0.0535], ["Cl", "2i", 0.3485, 0.9323, 0.4189], ["Cl", "2i", 0.4005, 0.5944, 0.6403]], "relaxed_in": "r²SCAN+rVV10", "before_relaxation": {"source": "a measured one from the Crystallography Open Database", "space_group": "P-1", "cell": {"a": 8.175, "b": 10.15, "c": 11.254, "alpha": 83.28, "beta": 81.07, "gamma": 74.3}, "sites": [["N", "2i", 0.0864, 0.7518, 0.2896], ["N", "2i", 0.1704, 0.5943, 0.9004], ["N", "2i", 0.3346, 0.1375, 0.1674], ["H", "2i", 0.008, 0.707, 0.255], ["H", "2i", 0.009, 0.672, 0.5919], ["H", "2i", 0.026, 0.853, 0.301], ["H", "2i", 0.045, 0.162, 0.489], ["H", "2i", 0.095, 0.556, 0.855], ["H", "2i", 0.127, 0.59, 0.991], ["H", "2i", 0.152, 0.568, 0.402], ["H", "2i", 0.165, 0.694, 0.869], ["H", "2i", 0.198, 0.745, 0.232], ["H", "2i", 0.242, 0.703, 0.4301], ["H", "2i", 0.245, 0.086, 0.208], ["H", "2i", 0.275, 0.24, 0.151], ["H", "2i", 0.282, 0.412, 0.7422], ["H", "2i", 0.357, 0.036, 0.663], ["H", "2i", 0.367, 0.425, 0.9499], ["H", "2i", 0.392, 0.097, 0.087], ["H", "2i", 0.411, 0.185, 0.326], ["H", "2i", 0.424, 0.842, 0.801], ["H", "2i", 0.435, 0.575, 0.8876], ["H", "2i", 0.443, 0.088, 0.782], ["H", "2i", 0.493, 0.621, 0.2516], ["Pb", "1a", 0, 0, 0], ["C", "2i", 0.0221, 0.2731, 0.495], ["C", "2i", 0.1271, 0.68, 0.4074], ["C", "2i", 0.3477, 0.5114, 0.881], ["C", "2i", 0.385, 0.4572, 0.7556], ["C", "2i", 0.4669, 0.1228, 0.2492], ["C", "2i", 0.4727, 0.0228, 0.7057], ["Cl", "2i", 0.0536, 0.9145, 0.7567], ["Cl", "2i", 0.1525, 0.2215, 0.919], ["Cl", "2i", 0.1628, 0.4546, 0.1853], ["Cl", "2i", 0.2122, 0.3087, 0.5313], ["Cl", "2i", 0.3307, 0.8287, 0.0547], ["Cl", "2i", 0.3628, 0.9285, 0.4028], ["Cl", "2i", 0.3964, 0.5916, 0.6451]]}}, "values": {"formation_energy_eV_per_atom": -0.468, "energy_above_hull_meV_per_atom": 84, "cohesive_energy_eV_per_atom": 3.68, "band_gap_eV": 4.44, "gap_is_direct": true, "least_direct_gap_eV": 4.44, "density_g_per_cm3": 1.94, "volume_Å3_per_atom": 11.12, "magnetic_order": "none", "formation_energy_with_spin_orbit_eV_per_atom": -0.464, "band_gap_with_spin_orbit_eV": 3.87, "least_direct_gap_with_spin_orbit_eV": 3.92, "covalent_groups_of_non_metals_per_formula_unit": {"C2H7ClN": 6}, "dimensions_of_bonding": 0, "is_polar": false, "nearest_neighbours_Å": {"N–H": 1.02, "H–C": 1.09, "C–Cl": 1.8, "H–Cl": 2.08, "Pb–Cl": 2.85}, "neighbours": {"N1, N2 and N3": "3 H at 1.02 to 1.05 Å and 1 C at 1.48 to 1.49 Å", "H1, H6, H8 and H11": "1 N at 1.03 Å, facing 1 Cl at 2.29 to 2.43 Å (N–H···Cl 134 to 164°)", "H2, H4, H7, H10, H13, H14, H15, H17, H18, H19, H20 and H21": "1 C at 1.09 Å", "H3, H5, H9 and H12": "1 N at 1.04 to 1.05 Å, facing 1 Cl at 2.08 to 2.22 Å (N–H···Cl 154 to 165°)", "H16": "1 N at 1.02 Å, facing 1 Cl at 2.68 Å (N–H···Cl 123°)", "Pb": "6 Cl (2 at 2.85, 2 at 2.91 and 2 at 2.93 Å) [PbCl₆ octahedron]", "C1, C4 and C6": "2 H at 1.09 Å (109 to 110° apart), 1 C at 1.50 Å and 1 Cl at 1.80 to 1.81 Å (C–C–Cl 110 to 111°)", "C2, C3 and C5": "2 H at 1.09 Å (109 to 110° apart), 1 N at 1.48 to 1.49 Å and 1 C at 1.50 Å (N–C–C 111 to 113°)", "Cl1, Cl2 and Cl5": "1 H at 2.21 to 2.32 Å (bonded to another atom) and 1 Pb at 2.85 to 2.93 Å", "Cl3": "1 H at 2.08 Å", "Cl4, Cl6 and Cl7": "1 C at 1.80 to 1.81 Å"}, "lowest_mixture_of_other_formulas": [{"formula": "NH4(HCl)3Cl", "space_group": "R3c", "share_of_atoms": 0.32, "formation_energy_eV_per_atom": -0.674, "structure_is_by_analogy": true}, {"formula": "NH4Cl", "space_group": "P-43m", "share_of_atoms": 0.32, "formation_energy_eV_per_atom": -0.706, "structure_is_from": "the Materials Project"}, {"formula": "CH4", "space_group": "I-43m", "share_of_atoms": 0.2, "formation_energy_eV_per_atom": -0.258, "structure_is_from": "the Materials Project"}, {"formula": "C", "share_of_atoms": 0.12}, {"formula": "PbCl2", "space_group": "Pnma", "share_of_atoms": 0.04, "formation_energy_eV_per_atom": -1.464, "structure_is_from": "the Materials Project"}], "energy_above_that_mixture_meV_per_atom": 84}, "measured": ["Measured at 298 K: a = 8.175 Å, b = 10.150 Å, c = 11.254 Å, α = 83.28°, β = 81.07° and γ = 74.30° (Acta Crystallographica C, 1995; COD 2003211). The relaxed volume is 5.8% smaller. In the measured cell, the relaxed fractional coordinates put every atom but H within 0.21 Å of its measured place, and every H within 0.29 Å. A measured place of H is often rough, above all where it was found with X-rays, which hardly see H and put it too near the atom that it is bonded to."], "notes_on_the_results": {"notes": ["DFT reaches this structure both by itself and after a learned potential has taken the relaxation's first steps. No distortion of lower symmetry was looked for, except any that an order of spins or orbitals brings, so the crystal may be unstable against one.", "Its volume ends 6% smaller than in the measured structure from which it began. The calculation leaves out thermal and zero-point expansion.", "The strongest bonds, judged by their lengths, form separate C₂H₇NCl and PbCl₆ groups and single Cl atoms, and the shortest contact between those is H–Cl at 2.08 Å. Between atoms other than H it is N–Cl at 3.10 Å.", "No moments survive from a start with parallel spins.", "The band gap is direct, at the zone-boundary point k = (0.5, 0, 0.5). The valence bands are as high at the zone-boundary point k = (0.5, 0.5, 0.5), to within 0.01 eV. Here k is in the reciprocal axes of the conventional cell."]}, "run_times": {"relaxation_and_ground_state": ["The learned potential PET-MAD, first guess at the structure, which DFT may not use (75 atoms): 40 s on 4 vCPUs (Intel Xeon).", "r²SCAN+rVV10 single point, 3 runs (75 atoms, 12 k-points): from 12 s to 43 s (spin-polarised) on 16 vCPUs (Intel Xeon), summing to 76 s.", "r²SCAN+rVV10 relaxation, 3 runs (75 atoms): from 22 s (12 k-points, 11 steps) to 57 s (60 k-points, 2 steps) on 16 vCPUs, summing to 1.8 min.", "r²SCAN+rVV10 single point with band energies, 2 runs (75 atoms, 12 k-points): 47 s (bands at 48 k-points) and 67 s (bands at 70 k-points) on 16 vCPUs (Intel Xeon).", "r²SCAN+rVV10+SOC single point with band energies, 2 runs (75 atoms, 12 k-points): 51 s (bands at 11 k-points) and 73 s (with a search for the band edges over many further k-points) on 16 vCPUs (Intel Xeon).", "Together these used 1.9 vCPU-hours."]}}